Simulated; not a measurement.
{"formula": "Ba4SeS3", "space_group": "Cmmm", "property": "point defect", "of": {"defect": "S on Se's site"}, "method": {"name": "DD-RSH-CAM supercell at one k-point, with the atoms held where r²SCAN+rVV10 left them after a search in PBEsol, and corrected for its size", "program": "VASP 6.6.1, with our DFT code for the band gap and the permittivities, and pydefect 0.10.1 for the correction"}, "notes": ["Charges from +2 to −2 were calculated, in a supercell of 48 atoms whose images lie 12.1 Å apart. There, at one mean-value k-point, away from Γ, VASP relaxed 16 defect structures with PBEsol, and then, with r²SCAN+rVV10, the best at each charge that the defect held. A relaxation stops, often at its first step in the second functional, once it is predicted to gain under 4 meV more in the first or 8 meV in the second, and that gain is counted. One that runs out of steps may have up to 50 meV left. The size correction (after Kumagai and Oba) uses a static permittivity of 12.7.", "An electron that might trap itself beside it wasn't sought. Only the nearest neighbours are listed, so longer bonds may be left out.", "The remaining notes are on the crystal's structure and ground state.", "The gap in r²SCAN+rVV10 is typically 20 to 30% too narrow, by our tests."], "values": {"host_band_gap_eV": 3.71, "stable_charges": [2, 0], "transition_levels": [{"charges": "+2/0", "above_valence_band_eV": 0.41, "below_conduction_band_eV": 3.3}]}, "structure": {"cell": {"a": 9.118, "b": 12.894, "c": 4.558}, "sites": [["Ba", "4g", 0.2446, 0, 0], ["Ba", "4j", 0, 0.2473, 0.5], ["Se", "2c", 0.5, 0, 0.5], ["S", "2d", 0, 0, 0.5], ["S", "4e", 0.25, 0.25, 0]], "relaxed_in": "r²SCAN+rVV10", "starting_structure": "a calculated one from the Alexandria database"}, "ground_state": {"method": "r²SCAN+rVV10", "program": "our DFT code", "energy_above_hull_meV_per_atom": 5, "magnetic_order": "none"}, "notes_on_the_results": {"notes": ["VASP then ran DD-RSH-CAM on three of the defect's structures and on the perfect cell, with the atoms held. Those are the states that were stable in r²SCAN or might become so, and the hybrid hasn't tested any other charge. The valence-band top is the perfect cell's highest level, moved by r²SCAN's step from its k-point to the true top, and the gap of 3.7 eV is DD-RSH-CAM's by our DFT code. DD-RSH-CAM's share of exact exchange falls from 100% at short range to 22% at long range, which is the inverse of the crystal's electronic permittivity, and is half way between at 0.4 Å.", "As the Fermi level rises through the gap, the defect's charge goes from +2 to 0. (+2/0) lies 0.41 eV above the valence-band top and 3.30 eV below the conduction-band bottom. It takes more than one electron at once (negative U), and there the charge +1 lies 0.17 eV higher. No negative state was found to be stable in the gap.", "Counting from the valence-band top, the study from r²SCAN+rVV10's energies, in HSE06's gap of 3.0 eV, has (+1/0) at 0.10 eV. That puts (+1/0) 2.89 eV below HSE06's conduction-band bottom. That study's energy at a charge of +1 isn't plain r²SCAN's, whose self-interaction tends to spread a carrier. The trapped hole's energy is taken from its orbital, as calculated in the same structure without that carrier.", "At a charge of 0, it has 6 Ba at 3.21 Å, where Se had 6 Ba at 3.26 Å. At a charge of +2, it has 6 Ba at 3.17 to 3.23 Å, where Se had 6 Ba at 3.26 Å, and 2 S atoms have moved 1.1 to 1.3 Å off their sites, and two S have formed a bond of 2.14 Å."], "on_the_method": {"known_error": "This sort of defect wasn't checked systematically, but donors' levels deeper than 0.1 eV were 0.4 eV from measured ones on average, and anion vacancies' 0.2 eV."}}, "run_times": {"this_property": ["Our DFT code, r²SCAN DFPT permittivity and Born charges with their ground state (8 atoms, 54 k-points, further k-points of its own for the field's response): 15 s on 16 vCPUs (AMD EPYC).", "Our DFT code, RPA@r²SCAN dielectric matrix at one q-point with its ground state (8 atoms, 2 k-points, 1,118 empty bands, 150 eV screening cutoff): 30 s on 16 vCPUs (Intel Xeon).", "Our DFT code, DD-RSH-CAM single point (8 atoms, 45 k-points): 60 s on 16 vCPUs (Intel Xeon).", "Our DFT code, DD-RSH-CAM's screened stand-in single point with band energies (8 atoms, 45 k-points, bands at 3 k-points): 95 s on 16 vCPUs (Intel Xeon).", "Our DFT code, r²SCAN single point, 2 runs (8 atoms): 7 s (32 k-points) and 11 s (128 k-points) on 4 vCPUs (AMD EPYC).", "Our DFT code, r²SCAN single point with band energies, 2 runs (8 atoms, 32 k-points): 9 s (bands at 15 k-points) and 15 s (bands at 63 k-points) on 4 vCPUs (AMD EPYC).", "Our DFT code, HSE06 single point with band energies (8 atoms, 45 k-points, bands at 3 k-points): 53 s on 16 vCPUs (Intel Xeon).", "Our DFT code, r²SCAN single point with band energies (8 atoms, 105 k-points, bands at 4 k-points): 14 s on 4 vCPUs (Intel Xeon).", "Our DFT code, r²SCAN DFPT Γ-point phonons, permittivity and Born charges with their ground state (8 atoms, 54 k-points, further k-points of its own for the field's response): 37 s on 16 vCPUs (Intel Xeon).", "pydefect, finite-size charge corrections, 20 runs: 2 to 3 s each on 4 vCPUs, summing to 49 s.", "Its runs, timed or not, include those on the perfect crystal, and the semilocal search for the defect's structures."]}}